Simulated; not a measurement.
{"series": "Ions by the loss of Cl from MCl2(NCMe), in the gas", "what_changes": "the central atom, M", "about": "These values are gathered from the members' own records, and the series may have further members that aren't given here. A pair of members is compared in the methods that have both. The methods disagree on it if two put it in opposite orders, each by more than any stated margin, and it's otherwise too close to tell if one is within that margin. Signs are counted likewise. A percentage is null where the mean size is within the margin. Agreement between methods doesn't show that they're right.", "quantities": [{"quantity": "the threshold at 0 K of dissociative attachment, with the electron on what is lost, in eV", "methods_and_checks": ["A threshold is the least energy that an electron has to bring for the parts at rest, with no barrier or resonance calculated, and a negative one means that the step gives out energy. Single points in PySCF, in a triple-zeta basis with diffuse functions (quadruple zeta for CCSD(T)), on ωB97X-D3(BJ) structures, with a shared spin–orbit shift and, unless the value is vertical, zero-point energy. A member may never have been made. Each ion has the lowest form that any start reached. Other isomers weren't searched for, and may lie lower. Thresholds of attachment aren't checked against measurements."], "members": [{"member": "e⁻ + MoCl2(NCMe) → MoCl(NCMe) + Cl⁻", "note": "MoCl2(NCMe) has 1 further Mo–C contact at a bonding distance (1.98 Å). The quartet of MoCl(NCMe) lies too close to its sextet to be sure of its spin.", "ωB97M-V": 0.61, "PBE0-D3(BJ)": 0.69, "r²SCAN-D4": 0.78, "B2GP-PLYP-D3(BJ)": 0.85, "CCSD(T)": 0.7}, {"member": "e⁻ + CoCl2(NCMe) → CoCl(NCMe) + Cl⁻", "note": "The methods disagree on the form of CoCl(NCMe): another is lower in r²SCAN-D4, by up to 0.22 eV.", "ωB97M-V": -0.11, "PBE0-D3(BJ)": 0.01, "r²SCAN-D4": -0.14, "B2GP-PLYP-D3(BJ)": -0.33, "CCSD(T)": -0.01}, {"member": "e⁻ + NiCl2(NCMe) → NiCl(NCMe) + Cl⁻", "ωB97M-V": -0.63, "PBE0-D3(BJ)": -0.52, "r²SCAN-D4": -0.42, "B2GP-PLYP-D3(BJ)": -1.12, "CCSD(T)": -0.64}, {"member": "e⁻ + ZnCl2(NCMe) → ZnCl(NCMe) + Cl⁻", "ωB97M-V": 1.02, "PBE0-D3(BJ)": 1.0, "r²SCAN-D4": 0.98, "B2GP-PLYP-D3(BJ)": 1.05, "CCSD(T)": 1.16}, {"member": "e⁻ + SiCl2(NCMe) → SiCl(NCMe) + Cl⁻", "ωB97M-V": 0.58, "PBE0-D3(BJ)": 0.43, "r²SCAN-D4": 0.28, "B2GP-PLYP-D3(BJ)": 0.6, "CCSD(T)": 0.62}, {"member": "e⁻ + GeCl2(NCMe) → GeCl(NCMe) + Cl⁻", "ωB97M-V": 0.48, "PBE0-D3(BJ)": 0.44, "r²SCAN-D4": 0.39, "B2GP-PLYP-D3(BJ)": 0.5, "CCSD(T)": 0.49}, {"member": "e⁻ + SnCl2(NCMe) → SnCl(NCMe) + Cl⁻", "ωB97M-V": 0.5, "PBE0-D3(BJ)": 0.51, "r²SCAN-D4": 0.5, "B2GP-PLYP-D3(BJ)": 0.54, "CCSD(T)": 0.53}], "agreement": {"margin": 0.05, "all methods": {"on_each_member's_sign": {"agree": 6, "disagree": 0, "too_close_to_tell": 1}, "on_each_pair's_order": {"agree": 17, "disagree": 2, "too_close_to_tell": 2}}, "PBE0-D3(BJ) against ωB97M-V": {"on_each_member's_sign": {"agree": 6, "disagree": 0, "too_close_to_tell": 1}, "on_each_pair's_order": {"agree": 17, "disagree": 1, "too_close_to_tell": 3}, "mean_difference": 0.0157, "mean_absolute_difference_as_percent_of_the_mean_size": 13.5, "mean_absolute_difference_in_changes_between_members_as_percent_of_their_mean_size": 18.6}, "r²SCAN-D4 against ωB97M-V": {"on_each_member's_sign": {"agree": 7, "disagree": 0}, "on_each_pair's_order": {"agree": 17, "disagree": 2, "too_close_to_tell": 2}, "mean_difference": -0.0114, "mean_absolute_difference_as_percent_of_the_mean_size": 21.4, "mean_absolute_difference_in_changes_between_members_as_percent_of_their_mean_size": 32.2}, "B2GP-PLYP-D3(BJ) against ωB97M-V": {"on_each_member's_sign": {"agree": 7, "disagree": 0}, "on_each_pair's_order": {"agree": 19, "disagree": 0, "too_close_to_tell": 2}, "mean_difference": -0.0514, "mean_absolute_difference_as_percent_of_the_mean_size": 27.0, "mean_absolute_difference_in_changes_between_members_as_percent_of_their_mean_size": 41.9}, "CCSD(T) against ωB97M-V": {"on_each_member's_sign": {"agree": 6, "disagree": 0, "too_close_to_tell": 1}, "on_each_pair's_order": {"agree": 19, "disagree": 0, "too_close_to_tell": 2}, "mean_difference": 0.0571, "mean_absolute_difference_as_percent_of_the_mean_size": 10.7, "mean_absolute_difference_in_changes_between_members_as_percent_of_their_mean_size": 10.6}}}, {"quantity": "the threshold at 0 K of dissociative ionisation, in eV", "methods_and_checks": ["A threshold is the least energy that an electron has to bring for the parts at rest, with no barrier or resonance calculated, and a negative one means that the step gives out energy. Single points in PySCF, in a triple-zeta basis with diffuse functions (quadruple zeta for CCSD(T)), on ωB97X-D3(BJ) structures, with a shared spin–orbit shift and, unless the value is vertical, zero-point energy. A member may never have been made. Each ion has the lowest form that any start reached. Other isomers weren't searched for, and may lie lower. The check that follows covers only the members that are marked as within it. On 16 measured thresholds of dissociative ionisation (of halomethanes, three hydrides and three carbonyls), ωB97M-V is off by a mean of 0.25 eV (2.1%), which passes the limit of 3% that was set beforehand, as do its trends."], "members": [{"member": "e⁻ + MoCl2(NCMe) → MoCl(NCMe)⁺ + Cl + 2 e⁻", "note": "MoCl2(NCMe) has 1 further Mo–C contact at a bonding distance (1.98 Å). CCSD(T) is unsure, since its triples move it by 0.64 eV for this value.", "ωB97M-V": 10.87, "PBE0-D3(BJ)": 11.03, "r²SCAN-D4": 11.23, "B2GP-PLYP-D3(BJ)": 11.1, "CCSD(T)": 11.08}, {"member": "e⁻ + CoCl2(NCMe) → CoCl(NCMe)⁺ + Cl + 2 e⁻", "ωB97M-V": 10.61, "PBE0-D3(BJ)": 10.54, "r²SCAN-D4": 10.7, "B2GP-PLYP-D3(BJ)": 10.53, "CCSD(T)": 10.64}, {"member": "e⁻ + NiCl2(NCMe) → NiCl(NCMe)⁺ + Cl + 2 e⁻", "ωB97M-V": 10.67, "PBE0-D3(BJ)": 10.62, "r²SCAN-D4": 10.71, "B2GP-PLYP-D3(BJ)": 10.67, "CCSD(T)": 10.75}, {"member": "e⁻ + ZnCl2(NCMe) → ZnCl(NCMe)⁺ + Cl + 2 e⁻", "ωB97M-V": 10.38, "PBE0-D3(BJ)": 10.33, "r²SCAN-D4": 10.42, "B2GP-PLYP-D3(BJ)": 10.33, "CCSD(T)": 10.39}, {"member": "e⁻ + SiCl2(NCMe) → SiCl(NCMe)⁺ + Cl + 2 e⁻", "ωB97M-V": 10.1, "PBE0-D3(BJ)": 10.19, "r²SCAN-D4": 10.24, "B2GP-PLYP-D3(BJ)": 10.09, "CCSD(T)": 10.15}, {"member": "e⁻ + GeCl2(NCMe) → GeCl(NCMe)⁺ + Cl + 2 e⁻", "ωB97M-V": 10.03, "PBE0-D3(BJ)": 10.04, "r²SCAN-D4": 10.11, "B2GP-PLYP-D3(BJ)": 10.0, "CCSD(T)": 10.06}, {"member": "e⁻ + SnCl2(NCMe) → SnCl(NCMe)⁺ + Cl + 2 e⁻", "ωB97M-V": 9.98, "PBE0-D3(BJ)": 9.94, "r²SCAN-D4": 10.03, "B2GP-PLYP-D3(BJ)": 9.9, "CCSD(T)": 9.96}], "agreement": {"margin": 0.05, "all methods": {"on_each_member's_sign": {"agree": 7, "disagree": 0}, "on_each_pair's_order": {"agree": 19, "disagree": 0, "too_close_to_tell": 2}}, "PBE0-D3(BJ) against ωB97M-V": {"on_each_member's_sign": {"agree": 7, "disagree": 0}, "on_each_pair's_order": {"agree": 20, "disagree": 0, "too_close_to_tell": 1}, "mean_difference": 0.00714, "mean_absolute_difference_as_percent_of_the_mean_size": 0.6, "mean_absolute_difference_in_changes_between_members_as_percent_of_their_mean_size": 23.1}, "r²SCAN-D4 against ωB97M-V": {"on_each_member's_sign": {"agree": 7, "disagree": 0}, "on_each_pair's_order": {"agree": 19, "disagree": 0, "too_close_to_tell": 2}, "mean_difference": 0.114, "mean_absolute_difference_as_percent_of_the_mean_size": 1.1, "mean_absolute_difference_in_changes_between_members_as_percent_of_their_mean_size": 26.9}, "B2GP-PLYP-D3(BJ) against ωB97M-V": {"on_each_member's_sign": {"agree": 7, "disagree": 0}, "on_each_pair's_order": {"agree": 20, "disagree": 0, "too_close_to_tell": 1}, "mean_difference": -0.00286, "mean_absolute_difference_as_percent_of_the_mean_size": 0.7, "mean_absolute_difference_in_changes_between_members_as_percent_of_their_mean_size": 25.3}, "CCSD(T) against ωB97M-V": {"on_each_member's_sign": {"agree": 7, "disagree": 0}, "on_each_pair's_order": {"agree": 20, "disagree": 0, "too_close_to_tell": 1}, "mean_difference": 0.0557, "mean_absolute_difference_as_percent_of_the_mean_size": 0.6, "mean_absolute_difference_in_changes_between_members_as_percent_of_their_mean_size": 19.1}}}, {"quantity": "the threshold at 0 K of dissociative attachment, with the electron on what remains, in eV", "methods_and_checks": ["A threshold is the least energy that an electron has to bring for the parts at rest, with no barrier or resonance calculated, and a negative one means that the step gives out energy. Single points in PySCF, in a triple-zeta basis with diffuse functions (quadruple zeta for CCSD(T)), on ωB97X-D3(BJ) structures, with a shared spin–orbit shift and, unless the value is vertical, zero-point energy. A member may never have been made. Each ion has the lowest form that any start reached. Other isomers weren't searched for, and may lie lower. Thresholds of attachment aren't checked against measurements."], "members": [{"member": "e⁻ + MoCl2(NCMe) → MoCl(NCMe)⁻ (rearranged) + Cl", "note": "MoCl2(NCMe) has 1 further Mo–C contact at a bonding distance (1.98 Å). MoCl(NCMe)⁻ has 1 stretched or broken Mo–N bond (3.32 Å), 1 stretched or broken C–C bond (3.10 Å) and 2 new Mo–C contacts at a bonding distance (2.14, 2.16 Å). So this value isn't comparable with an intact ion's. That form came from a start with a ligand already split, which anions with most other ligands didn't have.", "ωB97M-V": 1.66, "PBE0-D3(BJ)": 1.94, "r²SCAN-D4": 2.02, "B2GP-PLYP-D3(BJ)": 1.88, "CCSD(T)": 1.68}, {"member": "e⁻ + CoCl2(NCMe) → CoCl(NCMe)⁻ (rearranged) + Cl", "note": "CoCl(NCMe)⁻ has 1 stretched or broken Co–N bond (3.18 Å), 1 stretched or broken C–C bond (3.46 Å) and 2 new Co–C contacts at a bonding distance (2.01, 2.02 Å). So this value isn't comparable with an intact ion's. That form came from a start with a ligand already split, which anions with most other ligands didn't have.", "ωB97M-V": 1.37, "PBE0-D3(BJ)": 1.51, "r²SCAN-D4": 1.43, "B2GP-PLYP-D3(BJ)": 1.41, "CCSD(T)": 1.31}, {"member": "e⁻ + NiCl2(NCMe) → NiCl(NCMe)⁻ (rearranged) + Cl", "note": "NiCl(NCMe)⁻ has 1 stretched or broken Ni–N bond (3.01 Å), 1 stretched or broken C–C bond (2.65 Å) and 2 new Ni–C contacts at a bonding distance (1.85, 1.88 Å). So this value isn't comparable with an intact ion's. That form came from a start with a ligand already split, which anions with most other ligands didn't have. The methods disagree on the form of NiCl(NCMe)⁻: another is lower in B2GP-PLYP-D3(BJ), by up to 0.10 eV. ωB97M-V is 0.57 eV from CCSD(T) for this value, so the main value is unsure. Its own record has more doubts.", "ωB97M-V": 1.29, "PBE0-D3(BJ)": 1.44, "r²SCAN-D4": 1.09, "B2GP-PLYP-D3(BJ)": 0.88, "CCSD(T)": 0.72}, {"member": "e⁻ + ZnCl2(NCMe) → ZnCl(NCMe)⁻ (as loosely held pieces) + Cl", "note": "ZnCl(NCMe)⁻ has 1 stretched or broken Zn–N bond (6.33 Å). Without the long bond, its pieces are ZnCl (Hirshfeld charge -0.86) and C2H3N (Hirshfeld charge -0.14). So this value isn't comparable with an intact ion's.", "ωB97M-V": 2.37, "PBE0-D3(BJ)": 2.37, "r²SCAN-D4": 2.46, "B2GP-PLYP-D3(BJ)": 2.37, "CCSD(T)": 2.47}, {"member": "e⁻ + SiCl2(NCMe) → SiCl(NCMe)⁻ (rearranged) + Cl", "note": "SiCl(NCMe)⁻ has 1 new Si–C contact at a bonding distance (1.84 Å). So this value isn't comparable with an intact ion's.", "ωB97M-V": 2.03, "PBE0-D3(BJ)": 1.91, "r²SCAN-D4": 1.91, "B2GP-PLYP-D3(BJ)": 2.04, "CCSD(T)": 1.95}, {"member": "e⁻ + GeCl2(NCMe) → GeCl(NCMe)⁻ (rearranged) + Cl", "note": "GeCl(NCMe)⁻ has 1 new Ge–C contact at a bonding distance (1.94 Å). So this value isn't comparable with an intact ion's.", "ωB97M-V": 2.33, "PBE0-D3(BJ)": 2.17, "r²SCAN-D4": 2.13, "B2GP-PLYP-D3(BJ)": 2.27, "CCSD(T)": 2.15}, {"member": "e⁻ + SnCl2(NCMe) → SnCl(NCMe)⁻ (rearranged) + Cl", "note": "SnCl(NCMe)⁻ has 1 new Sn–C contact at a bonding distance (2.14 Å). So this value isn't comparable with an intact ion's. The triplet of SnCl(NCMe)⁻ lies too close to its singlet to be sure of its spin.", "ωB97M-V": 2.74, "PBE0-D3(BJ)": 2.57, "r²SCAN-D4": 2.53, "B2GP-PLYP-D3(BJ)": 2.64, "CCSD(T)": 2.53}], "agreement": {"margin": 0.05, "all methods": {"on_each_member's_sign": {"agree": 7, "disagree": 0}, "on_each_pair's_order": {"agree": 19, "disagree": 1, "too_close_to_tell": 1}}, "PBE0-D3(BJ) against ωB97M-V": {"on_each_member's_sign": {"agree": 7, "disagree": 0}, "on_each_pair's_order": {"agree": 19, "disagree": 0, "too_close_to_tell": 2}, "mean_difference": 0.0171, "mean_absolute_difference_as_percent_of_the_mean_size": 7.4, "mean_absolute_difference_in_changes_between_members_as_percent_of_their_mean_size": 31.8}, "r²SCAN-D4 against ωB97M-V": {"on_each_member's_sign": {"agree": 7, "disagree": 0}, "on_each_pair's_order": {"agree": 19, "disagree": 1, "too_close_to_tell": 1}, "mean_difference": -0.0314, "mean_absolute_difference_as_percent_of_the_mean_size": 9.0, "mean_absolute_difference_in_changes_between_members_as_percent_of_their_mean_size": 36.3}, "B2GP-PLYP-D3(BJ) against ωB97M-V": {"on_each_member's_sign": {"agree": 7, "disagree": 0}, "on_each_pair's_order": {"agree": 20, "disagree": 0, "too_close_to_tell": 1}, "mean_difference": -0.0429, "mean_absolute_difference_as_percent_of_the_mean_size": 6.1, "mean_absolute_difference_in_changes_between_members_as_percent_of_their_mean_size": 31.9}, "CCSD(T) against ωB97M-V": {"on_each_member's_sign": {"agree": 7, "disagree": 0}, "on_each_pair's_order": {"agree": 20, "disagree": 0, "too_close_to_tell": 1}, "mean_difference": -0.14, "mean_absolute_difference_as_percent_of_the_mean_size": 8.8, "mean_absolute_difference_in_changes_between_members_as_percent_of_their_mean_size": 36.9}}}]}